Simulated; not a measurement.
{"material": "amorphous Ge₀.₈Ba₀.₂O₁.₈ on GaN", "family": "amorphous insulators on GaN and silicon carbide", "design": {"channel": "GaN", "host": "Ge", "guest": "Ba", "share": 0.2, "nitrogen": 0}, "what": "one periodic stack of amorphous Ge₀.₈Ba₀.₂O₁.₈ and GaN(0001), with two interfaces", "formula": "Ba8Ga120Ge32H18N120O81", "method": "Quenched from the melt with the learned potential PET-MAD, and partly relaxed in r²SCAN with the channel's inner planes held. The barriers use this stack's line-up, HSE06 edges for the channel, and dielectric-dependent PBE0 edges for the vibrating glass. The channel is two mirrored halves, whose backs are capped with hydrogen and face each other across a gap.", "check_against_measurements": {"summary": "Barriers for holes were compared with 18 photoemission values from three groups, mostly of simple oxides on GaN. A change of insulator within one group's values was 0.63 eV off, against 1.03 eV for predicting no change, but among the metal oxides alone it was hardly better than predicting no change. Barriers for electrons failed the same check (1.6 eV off, no better than no change), and oxynitrides, the interface's own dipole and the other properties are unchecked.", "properties": {"barrier for holes": {"bar": "missed, with an error in a change of 0.63 eV, where 0.5 was allowed and predicting no change gives 1.03", "least_change_taken_as_resolved": "0.65 eV"}}, "failed": {"barrier for electrons": "an error in a change of 1.63 eV, against a bar of 0.50 and 1.60 for predicting no change"}}, "known_limit": "Against 12 measured cases on GaN and SiC, ten of this method's conduction edges were within about 0.8 eV, as often high as low. MgO's was about 3 eV too low, and that of an oxide of Al and Ti 1.5 eV too high. So a change in the barrier for electrons between insulators was no better than predicting none.", "caveats": ["By our own rule, a cell is partly crystallised if its cations' strongest Bragg peak is over half a perfect crystal's. Glassy ones have 0.15 to 0.4 of it, and some lie between.", "The hybrid's gaps of these glasses can miss those of real films by about 2 eV either way. Silica's is 9.9 eV against a measured 8.9 (Afanas'ev and Stesmans, 2000), and MgO's barriers on GaN are 2.3 eV for holes and 0.1 for electrons, against a measured 1.2 and 2.8 (Supardan and colleagues, 2019)."], "quench_ps": 13.8, "partly_crystallised": false, "strongest_bragg_peak_of_the_cations": 0.167, "barriers_ev": {"electrons": 1.272, "holes": 1.589}, "r2scan_gap_at_one_k_point_ev": 2.199, "largest_force_left_ev_angstrom": 0.097, "structure_from_learned_potential": {"lattice_angstrom": [[9.567, 5.524, 0.0], [-9.567, 5.524, 0.0], [0.0, 0.0, 48.639]], "sites_fractional": [["Ga", 0.003, 0.4994, 0.5789], ["Ga", 0.171, 0.8343, 0.5751], ["Ga", 0.9984, 0.9934, 0.5778], ["Ga", 0.1684, 0.3331, 0.5764], ["Ga", 0.3364, 0.668, 0.5748], ["Ga", 0.3321, 0.1636, 0.5761], ["Ga", 0.501, 0.5003, 0.5742], ["Ga", 0.6669, 0.8335, 0.577], ["Ga", 0.5024, 0.9978, 0.5792], ["Ga", 0.6645, 0.3329, 0.5782], ["Ga", 0.8324, 0.6633, 0.5762], ["Ga", 0.8406, 0.1725, 0.5777], ["N", 0.1665, 0.6643, 0.5637], ["N", 0.3403, 0.0022, 0.5633], ["N", 0.163, 0.1623, 0.5643], ["N", 0.3339, 0.4985, 0.5623], ["N", 0.5028, 0.8357, 0.5631], ["N", 0.4999, 0.3325, 0.563], ["N", 0.6672, 0.6676, 0.5633], ["N", 0.836, 0.0018, 0.5646], ["N", 0.6691, 0.1675, 0.5654], ["N", 0.8342, 0.4966, 0.5647], ["N", 0.0007, 0.83, 0.5633], ["N", 0.0047, 0.3368, 0.5633], ["Ga", 0.1658, 0.6654, 0.5236], ["Ga", 0.3353, 0.0007, 0.5235], ["Ga", 0.1658, 0.1659, 0.5239], ["Ga", 0.333, 0.4995, 0.5228], ["Ga", 0.5008, 0.8345, 0.5235], ["Ga", 0.5003, 0.3329, 0.5233], ["Ga", 0.6669, 0.6673, 0.5232], ["Ga", 0.834, 0.0008, 0.5242], ["Ga", 0.6668, 0.1666, 0.5246], ["Ga", 0.8336, 0.4989, 0.5242], ["Ga", 0.0, 0.8332, 0.5234], ["Ga", 0.0005, 0.3341, 0.5237], ["N", 0.0, 0.5, 0.5103], ["N", 0.1667, 0.8333, 0.5103], ["N", 0.0, 0.0, 0.5103], ["N", 0.1667, 0.3333, 0.5103], ["N", 0.3333, 0.6667, 0.5103], ["N", 0.3333, 0.1667, 0.5103], ["N", 0.5, 0.5, 0.5103], ["N", 0.6667, 0.8333, 0.5103], ["N", 0.5, 0.0, 0.5103], ["N", 0.6667, 0.3333, 0.5103], ["N", 0.8333, 0.6667, 0.5103], ["N", 0.8333, 0.1667, 0.5103], ["Ga", 0.0, 0.5, 0.4701], ["Ga", 0.1667, 0.8333, 0.4701], ["Ga", 0.0, 0.0, 0.4701], ["Ga", 0.1667, 0.3333, 0.4701], ["Ga", 0.3333, 0.6667, 0.4701], ["Ga", 0.3333, 0.1667, 0.4701], ["Ga", 0.5, 0.5, 0.4701], ["Ga", 0.6667, 0.8333, 0.4701], ["Ga", 0.5, 0.0, 0.4701], ["Ga", 0.6667, 0.3333, 0.4701], ["Ga", 0.8333, 0.6667, 0.4701], ["Ga", 0.8333, 0.1667, 0.4701], ["N", 0.1667, 0.6667, 0.4569], ["N", 0.3333, 1.0, 0.4569], ["N", 0.1667, 0.1667, 0.4569], ["N", 0.3333, 0.5, 0.4569], ["N", 0.5, 0.8333, 0.4569], ["N", 0.5, 0.3333, 0.4569], ["N", 0.6667, 0.6667, 0.4569], ["N", 0.8333, 1.0, 0.4569], ["N", 0.6667, 0.1667, 0.4569], ["N", 0.8333, 0.5, 0.4569], ["N", 0.0, 0.8333, 0.4569], ["N", 1.0, 0.3333, 0.4569], ["Ga", 0.1667, 0.6667, 0.4167], ["Ga", 0.3333, 1.0, 0.4167], ["Ga", 0.1667, 0.1667, 0.4167], ["Ga", 0.3333, 0.5, 0.4167], ["Ga", 0.5, 0.8333, 0.4167], ["Ga", 0.5, 0.3333, 0.4167], ["Ga", 0.6667, 0.6667, 0.4167], ["Ga", 0.8333, 1.0, 0.4167], ["Ga", 0.6667, 0.1667, 0.4167], ["Ga", 0.8333, 0.5, 0.4167], ["Ga", 0.0, 0.8333, 0.4167], ["Ga", 1.0, 0.3333, 0.4167], ["N", 0.0, 0.5, 0.4035], ["N", 0.1667, 0.8333, 0.4035], ["N", 0.0, 0.0, 0.4035], ["N", 0.1667, 0.3333, 0.4035], ["N", 0.3333, 0.6667, 0.4035], ["N", 0.3333, 0.1667, 0.4035], ["N", 0.5, 0.5, 0.4035], ["N", 0.6667, 0.8333, 0.4035], ["N", 0.5, 0.0, 0.4035], ["N", 0.6667, 0.3333, 0.4035], ["N", 0.8333, 0.6667, 0.4035], ["N", 0.8333, 0.1667, 0.4035], ["Ga", 0.0, 0.5, 0.3633], ["Ga", 0.1667, 0.8333, 0.3633], ["Ga", 0.0, 0.0, 0.3633], ["Ga", 0.1667, 0.3333, 0.3633], ["Ga", 0.3333, 0.6667, 0.3633], ["Ga", 0.3333, 0.1667, 0.3633], ["Ga", 0.5, 0.5, 0.3633], ["Ga", 0.6667, 0.8333, 0.3633], ["Ga", 0.5, 0.0, 0.3633], ["Ga", 0.6667, 0.3333, 0.3633], ["Ga", 0.8333, 0.6667, 0.3633], ["Ga", 0.8333, 0.1667, 0.3633], ["N", 0.1667, 0.6667, 0.3501], ["N", 0.3333, 1.0, 0.3501], ["N", 0.1667, 0.1667, 0.3501], ["N", 0.3333, 0.5, 0.3501], ["N", 0.5, 0.8333, 0.3501], ["N", 0.5, 0.3333, 0.3501], ["N", 0.6667, 0.6667, 0.3501], ["N", 0.8333, 1.0, 0.3501], ["N", 0.6667, 0.1667, 0.3501], ["N", 0.8333, 0.5, 0.3501], ["N", 0.0, 0.8333, 0.3501], ["N", 1.0, 0.3333, 0.3501], ["H", 0.3333, 1.0, 0.3291], ["H", 0.1667, 0.1667, 0.3291], ["H", 0.3333, 0.5, 0.3291], ["H", 0.5, 0.8333, 0.3291], ["H", 0.6667, 0.6667, 0.3291], ["H", 0.6667, 0.1667, 0.3291], ["H", 0.8333, 0.5, 0.3291], ["H", 0.0, 0.8333, 0.3291], ["H", 1.0, 0.3333, 0.3291], ["Ga", 0.9998, 0.4995, 0.0009], ["Ga", 0.1668, 0.833, 0.9997], ["Ga", 0.007, 0.9973, 0.0003], ["Ga", 0.1634, 0.3309, 0.0019], ["Ga", 0.3339, 0.6668, 0.9995], ["Ga", 0.3361, 0.1724, 1.0], ["Ga", 0.4964, 0.5023, 0.0009], ["Ga", 0.6749, 0.8386, 0.9988], ["Ga", 0.5025, 0.0015, 0.9998], ["Ga", 0.6668, 0.3306, 0.0012], ["Ga", 0.8247, 0.6558, 0.9979], ["Ga", 0.8353, 0.1682, 0.0014], ["N", 0.1686, 0.6691, 0.0129], ["N", 0.333, 0.0013, 0.012], ["N", 0.1682, 0.1661, 0.0141], ["N", 0.3291, 0.5005, 0.0139], ["N", 0.5042, 0.8339, 0.0121], ["N", 0.5024, 0.3375, 0.0137], ["N", 0.666, 0.6687, 0.0124], ["N", 0.8408, 0.0018, 0.0131], ["N", 0.6667, 0.1641, 0.014], ["N", 0.8333, 0.4984, 0.0137], ["N", 0.9952, 0.8234, 0.012], ["N", 0.9993, 0.3345, 0.0141], ["Ga", 0.1673, 0.6672, 0.0532], ["Ga", 0.3333, 0.0003, 0.0528], ["Ga", 0.167, 0.1664, 0.0537], ["Ga", 0.3329, 0.5005, 0.0536], ["Ga", 0.501, 0.8333, 0.0527], ["Ga", 0.5004, 0.334, 0.0535], ["Ga", 0.6671, 0.6673, 0.0528], ["Ga", 0.8343, 0.9999, 0.0532], ["Ga", 0.6666, 0.1663, 0.0537], ["Ga", 0.8334, 0.5004, 0.0533], ["Ga", 0.9988, 0.8311, 0.0527], ["Ga", 0.9999, 0.3337, 0.0538], ["N", 0.0, 0.5, 0.0666], ["N", 0.1667, 0.8333, 0.0666], ["N", 0.0, 0.0, 0.0666], ["N", 0.1667, 0.3333, 0.0666], ["N", 0.3333, 0.6667, 0.0666], ["N", 0.3333, 0.1667, 0.0666], ["N", 0.5, 0.5, 0.0666], ["N", 0.6667, 0.8333, 0.0666], ["N", 0.5, 0.0, 0.0666], ["N", 0.6667, 0.3333, 0.0666], ["N", 0.8333, 0.6667, 0.0666], ["N", 0.8333, 0.1667, 0.0666], ["Ga", 0.0, 0.5, 0.1068], ["Ga", 0.1667, 0.8333, 0.1068], ["Ga", 0.0, 0.0, 0.1068], ["Ga", 0.1667, 0.3333, 0.1068], ["Ga", 0.3333, 0.6667, 0.1068], ["Ga", 0.3333, 0.1667, 0.1068], ["Ga", 0.5, 0.5, 0.1068], ["Ga", 0.6667, 0.8333, 0.1068], ["Ga", 0.5, 0.0, 0.1068], ["Ga", 0.6667, 0.3333, 0.1068], ["Ga", 0.8333, 0.6667, 0.1068], ["Ga", 0.8333, 0.1667, 0.1068], ["N", 0.1667, 0.6667, 0.12], ["N", 0.3333, 1.0, 0.12], ["N", 0.1667, 0.1667, 0.12], ["N", 0.3333, 0.5, 0.12], ["N", 0.5, 0.8333, 0.12], ["N", 0.5, 0.3333, 0.12], ["N", 0.6667, 0.6667, 0.12], ["N", 0.8333, 1.0, 0.12], ["N", 0.6667, 0.1667, 0.12], ["N", 0.8333, 0.5, 0.12], ["N", 0.0, 0.8333, 0.12], ["N", 1.0, 0.3333, 0.12], ["Ga", 0.1667, 0.6667, 0.1602], ["Ga", 0.3333, 1.0, 0.1602], ["Ga", 0.1667, 0.1667, 0.1602], ["Ga", 0.3333, 0.5, 0.1602], ["Ga", 0.5, 0.8333, 0.1602], ["Ga", 0.5, 0.3333, 0.1602], ["Ga", 0.6667, 0.6667, 0.1602], ["Ga", 0.8333, 1.0, 0.1602], ["Ga", 0.6667, 0.1667, 0.1602], ["Ga", 0.8333, 0.5, 0.1602], ["Ga", 0.0, 0.8333, 0.1602], ["Ga", 1.0, 0.3333, 0.1602], ["N", 0.0, 0.5, 0.1733], ["N", 0.1667, 0.8333, 0.1733], ["N", 0.0, 0.0, 0.1733], ["N", 0.1667, 0.3333, 0.1733], ["N", 0.3333, 0.6667, 0.1733], ["N", 0.3333, 0.1667, 0.1733], ["N", 0.5, 0.5, 0.1733], ["N", 0.6667, 0.8333, 0.1733], ["N", 0.5, 0.0, 0.1733], ["N", 0.6667, 0.3333, 0.1733], ["N", 0.8333, 0.6667, 0.1733], ["N", 0.8333, 0.1667, 0.1733], ["Ga", 0.0, 0.5, 0.2136], ["Ga", 0.1667, 0.8333, 0.2136], ["Ga", 0.0, 0.0, 0.2136], ["Ga", 0.1667, 0.3333, 0.2136], ["Ga", 0.3333, 0.6667, 0.2136], ["Ga", 0.3333, 0.1667, 0.2136], ["Ga", 0.5, 0.5, 0.2136], ["Ga", 0.6667, 0.8333, 0.2136], ["Ga", 0.5, 0.0, 0.2136], ["Ga", 0.6667, 0.3333, 0.2136], ["Ga", 0.8333, 0.6667, 0.2136], ["Ga", 0.8333, 0.1667, 0.2136], ["N", 0.1667, 0.6667, 0.2267], ["N", 0.3333, 1.0, 0.2267], ["N", 0.1667, 0.1667, 0.2267], ["N", 0.3333, 0.5, 0.2267], ["N", 0.5, 0.8333, 0.2267], ["N", 0.5, 0.3333, 0.2267], ["N", 0.6667, 0.6667, 0.2267], ["N", 0.8333, 1.0, 0.2267], ["N", 0.6667, 0.1667, 0.2267], ["N", 0.8333, 0.5, 0.2267], ["N", 0.0, 0.8333, 0.2267], ["N", 1.0, 0.3333, 0.2267], ["H", 0.3333, 1.0, 0.2477], ["H", 0.1667, 0.1667, 0.2477], ["H", 0.3333, 0.5, 0.2477], ["H", 0.5, 0.8333, 0.2477], ["H", 0.6667, 0.6667, 0.2477], ["H", 0.6667, 0.1667, 0.2477], ["H", 0.8333, 0.5, 0.2477], ["H", 0.0, 0.8333, 0.2477], ["H", 1.0, 0.3333, 0.2477], ["Ge", 0.0514, 0.9722, 0.736], ["O", 0.463, 0.1047, 0.7646], ["O", 0.9241, 0.0697, 0.8267], ["O", 0.5547, 0.1356, 0.6751], ["Ge", 0.9467, 0.3462, 0.6363], ["O", 0.5031, 0.8431, 0.7644], ["O", 0.1955, 0.1032, 0.7557], ["O", 0.3847, 0.8535, 0.915], ["O", 0.2602, 0.3134, 0.9186], ["O", 0.9292, 0.8674, 0.7618], ["O", 0.5477, 0.6251, 0.7597], ["Ba", 0.9467, 0.6219, 0.7011], ["O", 0.991, 0.6886, 0.8633], ["O", 0.7164, 0.7538, 0.7118], ["Ge", 0.5299, 0.0126, 0.9278], ["O", 0.1357, 0.6387, 0.9155], ["Ba", 0.1274, 0.1338, 0.6566], ["O", 0.2168, 0.8607, 0.6109], ["Ge", 0.3378, 0.5108, 0.626], ["O", 0.5002, 0.9971, 0.9623], ["O", 0.8379, 0.8449, 0.6617], ["O", 0.748, 0.0514, 0.6555], ["O", 0.5299, 0.1469, 0.9089], ["Ba", 0.2294, 0.7233, 0.8612], ["O", 0.9743, 0.8007, 0.9173], ["Ge", 0.4, 0.3517, 0.9451], ["O", 0.486, 0.1942, 0.8207], ["O", 0.0187, 0.3399, 0.7201], ["O", 0.1767, 0.5885, 0.6961], ["O", 0.8266, 0.336, 0.6629], ["Ge", 0.6141, 0.9225, 0.6348], ["O", 0.0585, 0.3327, 0.6621], ["Ge", 0.9081, 0.1567, 0.7268], ["O", 0.4771, 0.3348, 0.7682], ["Ge", 0.1046, 0.9261, 0.9376], ["Ge", 0.3743, 0.1856, 0.7476], ["O", 0.0253, 0.7658, 0.6536], ["O", 0.6021, 0.5779, 0.6673], ["O", 0.2047, 0.1055, 0.8262], ["Ge", 0.3574, 0.731, 0.6879], ["O", 0.1643, 0.3208, 0.9645], ["O", 0.8125, 0.657, 0.6136], ["O", 0.2798, 0.8852, 0.8169], ["Ge", 0.9909, 0.4852, 0.9292], ["O", 0.4346, 0.6677, 0.7122], ["O", 0.7348, 0.3515, 0.7935], ["Ge", 0.8761, 0.6874, 0.7723], ["O", 0.6765, 0.9988, 0.9181], ["O", 0.722, 0.8665, 0.9609], ["O", 0.3573, 0.2014, 0.9627], ["Ge", 0.4818, 0.3233, 0.6272], ["O", 0.8831, 0.2028, 0.6145], ["Ba", 0.0014, 0.4053, 0.7769], ["O", 0.0578, 0.9952, 0.9642], ["O", 0.2592, 0.3519, 0.6992], ["Ge", 0.8035, 0.0276, 0.9436], ["O", 0.0121, 0.4988, 0.6172], ["Ge", 0.5609, 0.2527, 0.7873], ["Ge", 0.2591, 0.7469, 0.9403], ["Ge", 0.4248, 0.6785, 0.7505], ["O", 0.832, 0.4631, 0.9173], ["O", 0.8507, 0.1737, 0.9637], ["O", 0.4616, 0.5058, 0.9637], ["O", 0.6735, 0.3167, 0.9641], ["Ge", 0.6277, 0.5963, 0.7319], ["O", 0.7855, 0.6784, 0.8015], ["Ge", 0.7237, 0.1653, 0.6763], ["O", 0.1807, 0.8357, 0.9582], ["O", 0.6812, 0.8406, 0.6148], ["O", 0.6359, 0.3373, 0.616], ["O", 0.0036, 0.642, 0.7704], ["Ge", 0.0611, 0.0913, 0.8455], ["O", 0.7783, 0.6137, 0.961], ["Ge", 0.1446, 0.4163, 0.6933], ["O", 0.3342, 0.1793, 0.6137], ["Ge", 0.4344, 0.4486, 0.6826], ["O", 0.9879, 0.0607, 0.7145], ["O", 0.5235, 0.9874, 0.6171], ["O", 0.4174, 0.3101, 0.6609], ["O", 0.2722, 0.9959, 0.6649], ["O", 0.0238, 0.3574, 0.9159], ["Ba", 0.7465, 0.9128, 0.7901], ["O", 0.1914, 0.3568, 0.6146], ["Ba", 0.7311, 0.5158, 0.8409], ["O", 0.7579, 0.7096, 0.8783], ["Ba", 0.5882, 0.6873, 0.9151], ["O", 0.9615, 0.0862, 0.9246], ["O", 0.4777, 0.4784, 0.6138], ["Ge", 0.3946, 0.0345, 0.6912], ["O", 0.3839, 0.5301, 0.8789], ["Ge", 0.9382, 0.7923, 0.8807], ["O", 0.0968, 0.8663, 0.7187], ["O", 0.0354, 0.9702, 0.8717], ["Ba", 0.2646, 0.8372, 0.7647], ["Ge", 0.3232, 0.046, 0.8296], ["O", 0.4044, 0.2734, 0.8774], ["O", 0.5567, 0.4187, 0.9244], ["Ge", 0.2998, 0.3536, 0.8805], ["Ge", 0.0834, 0.26, 0.9336], ["O", 0.5181, 0.4446, 0.7139], ["O", 0.0023, 0.9613, 0.6157], ["O", 0.3414, 0.004, 0.8651], ["O", 0.2425, 0.0439, 0.917], ["O", 0.5494, 0.8076, 0.6666], ["Ge", 0.672, 0.751, 0.677], ["O", 0.1397, 0.2562, 0.8644], ["O", 0.7708, 0.5831, 0.7434], ["O", 0.0156, 0.52, 0.9638], ["O", 0.346, 0.5284, 0.6619], ["O", 0.3782, 0.8827, 0.7067], ["Ge", 0.9085, 0.8013, 0.6332], ["Ge", 0.375, 0.1169, 0.8926], ["O", 0.2534, 0.5818, 0.7611], ["O", 0.8824, 0.1427, 0.7613], ["O", 0.374, 0.1497, 0.7126], ["O", 0.7558, 0.1254, 0.7093], ["Ge", 0.2061, 0.84, 0.6451], ["Ge", 0.7136, 0.4561, 0.9428], ["O", 0.2999, 0.7615, 0.6559], ["O", 0.3708, 0.6649, 0.6115], ["O", 0.3332, 0.6785, 0.9614]]}, "structure_after_r2scan": {"lattice_angstrom": [[9.567, 5.524, 0.0], [-9.567, 5.524, 0.0], [0.0, 0.0, 48.639]], "sites_fractional": [["Ga", 0.002, 0.4987, 0.5789], ["Ga", 0.1703, 0.8337, 0.5751], ["Ga", 0.9978, 0.9933, 0.5777], ["Ga", 0.1678, 0.3327, 0.5764], ["Ga", 0.3361, 0.6675, 0.5749], ["Ga", 0.3313, 0.163, 0.5761], ["Ga", 0.5004, 0.4997, 0.5743], ["Ga", 0.6662, 0.8332, 0.5769], ["Ga", 0.5018, 0.9973, 0.579], ["Ga", 0.6638, 0.3322, 0.5782], ["Ga", 0.8318, 0.663, 0.5762], ["Ga", 0.8398, 0.1718, 0.5776], ["N", 0.1661, 0.6637, 0.5639], ["N", 0.3396, 0.0016, 0.5633], ["N", 0.1627, 0.1621, 0.5643], ["N", 0.3337, 0.4981, 0.5623], ["N", 0.5022, 0.8352, 0.5631], ["N", 0.4994, 0.3322, 0.563], ["N", 0.6667, 0.6672, 0.5634], ["N", 0.8352, 0.0013, 0.5645], ["N", 0.6685, 0.167, 0.5654], ["N", 0.8336, 0.4963, 0.5648], ["N", 0.0003, 0.8298, 0.5633], ["N", 0.0042, 0.3365, 0.5634], ["Ga", 0.1658, 0.6654, 0.5237], ["Ga", 0.3354, 0.0007, 0.5235], ["Ga", 0.1657, 0.166, 0.5238], ["Ga", 0.333, 0.4995, 0.5228], ["Ga", 0.5007, 0.8345, 0.5234], ["Ga", 0.5003, 0.3329, 0.5233], ["Ga", 0.6668, 0.6673, 0.5233], ["Ga", 0.8339, 0.0007, 0.5241], ["Ga", 0.6666, 0.1665, 0.5246], ["Ga", 0.8335, 0.4989, 0.5242], ["Ga", 0.0, 0.8332, 0.5234], ["Ga", 0.0006, 0.3342, 0.5237], ["N", 0.0, 0.5, 0.5103], ["N", 0.1667, 0.8333, 0.5103], ["N", 0.0, 0.0, 0.5103], ["N", 0.1667, 0.3333, 0.5103], ["N", 0.3333, 0.6667, 0.5103], ["N", 0.3333, 0.1667, 0.5103], ["N", 0.5, 0.5, 0.5103], ["N", 0.6667, 0.8333, 0.5103], ["N", 0.5, 0.0, 0.5103], ["N", 0.6667, 0.3333, 0.5103], ["N", 0.8333, 0.6667, 0.5103], ["N", 0.8333, 0.1667, 0.5103], ["Ga", 0.0, 0.5, 0.4701], ["Ga", 0.1667, 0.8333, 0.4701], ["Ga", 0.0, 0.0, 0.4701], ["Ga", 0.1667, 0.3333, 0.4701], ["Ga", 0.3333, 0.6667, 0.4701], ["Ga", 0.3333, 0.1667, 0.4701], ["Ga", 0.5, 0.5, 0.4701], ["Ga", 0.6667, 0.8333, 0.4701], ["Ga", 0.5, 0.0, 0.4701], ["Ga", 0.6667, 0.3333, 0.4701], ["Ga", 0.8333, 0.6667, 0.4701], ["Ga", 0.8333, 0.1667, 0.4701], ["N", 0.1667, 0.6667, 0.4569], ["N", 0.3333, 1.0, 0.4569], ["N", 0.1667, 0.1667, 0.4569], ["N", 0.3333, 0.5, 0.4569], ["N", 0.5, 0.8333, 0.4569], ["N", 0.5, 0.3333, 0.4569], ["N", 0.6667, 0.6667, 0.4569], ["N", 0.8333, 1.0, 0.4569], ["N", 0.6667, 0.1667, 0.4569], ["N", 0.8333, 0.5, 0.4569], ["N", 0.0, 0.8333, 0.4569], ["N", 1.0, 0.3333, 0.4569], ["Ga", 0.1667, 0.6667, 0.4167], ["Ga", 0.3333, 1.0, 0.4167], ["Ga", 0.1667, 0.1667, 0.4167], ["Ga", 0.3333, 0.5, 0.4167], ["Ga", 0.5, 0.8333, 0.4167], ["Ga", 0.5, 0.3333, 0.4167], ["Ga", 0.6667, 0.6667, 0.4167], ["Ga", 0.8333, 1.0, 0.4167], ["Ga", 0.6667, 0.1667, 0.4167], ["Ga", 0.8333, 0.5, 0.4167], ["Ga", 0.0, 0.8333, 0.4167], ["Ga", 1.0, 0.3333, 0.4167], ["N", 0.0, 0.5, 0.4035], ["N", 0.1667, 0.8333, 0.4035], ["N", 0.0, 0.0, 0.4035], ["N", 0.1667, 0.3333, 0.4035], ["N", 0.3333, 0.6667, 0.4035], ["N", 0.3333, 0.1667, 0.4035], ["N", 0.5, 0.5, 0.4035], ["N", 0.6667, 0.8333, 0.4035], ["N", 0.5, 0.0, 0.4035], ["N", 0.6667, 0.3333, 0.4035], ["N", 0.8333, 0.6667, 0.4035], ["N", 0.8333, 0.1667, 0.4035], ["Ga", 0.0, 0.5, 0.3633], ["Ga", 0.1667, 0.8333, 0.3633], ["Ga", 0.0, 0.0, 0.3633], ["Ga", 0.1667, 0.3333, 0.3633], ["Ga", 0.3333, 0.6667, 0.3633], ["Ga", 0.3333, 0.1667, 0.3633], ["Ga", 0.5, 0.5, 0.3633], ["Ga", 0.6667, 0.8333, 0.3633], ["Ga", 0.5, 0.0, 0.3633], ["Ga", 0.6667, 0.3333, 0.3633], ["Ga", 0.8333, 0.6667, 0.3633], ["Ga", 0.8333, 0.1667, 0.3633], ["N", 0.1667, 0.6667, 0.3501], ["N", 0.3333, 1.0, 0.3501], ["N", 0.1667, 0.1667, 0.3501], ["N", 0.3333, 0.5, 0.3501], ["N", 0.5, 0.8333, 0.3501], ["N", 0.5, 0.3333, 0.3501], ["N", 0.6667, 0.6667, 0.3501], ["N", 0.8333, 1.0, 0.3501], ["N", 0.6667, 0.1667, 0.3501], ["N", 0.8333, 0.5, 0.3501], ["N", 0.0, 0.8333, 0.3501], ["N", 1.0, 0.3333, 0.3501], ["H", 0.3333, 1.0, 0.3291], ["H", 0.1667, 0.1667, 0.3291], ["H", 0.3333, 0.5, 0.3291], ["H", 0.5, 0.8333, 0.3291], ["H", 0.6667, 0.6667, 0.3291], ["H", 0.6667, 0.1667, 0.3291], ["H", 0.8333, 0.5, 0.3291], ["H", 0.0, 0.8333, 0.3291], ["H", 1.0, 0.3333, 0.3291], ["Ga", 0.999, 0.5008, 0.0009], ["Ga", 0.1659, 0.834, 0.9997], ["Ga", 0.0058, 0.9983, 0.0004], ["Ga", 0.1627, 0.3318, 0.0019], ["Ga", 0.3329, 0.6676, 0.9993], ["Ga", 0.3355, 0.1733, 1.0], ["Ga", 0.4957, 0.5035, 0.001], ["Ga", 0.6739, 0.8396, 0.9987], ["Ga", 0.5012, 0.0022, 0.9998], ["Ga", 0.6661, 0.3313, 0.001], ["Ga", 0.8234, 0.6563, 0.9979], ["Ga", 0.8349, 0.1691, 0.0014], ["N", 0.1681, 0.6702, 0.0129], ["N", 0.3322, 0.0023, 0.0121], ["N", 0.1676, 0.1668, 0.014], ["N", 0.3284, 0.5016, 0.0139], ["N", 0.5033, 0.8346, 0.0119], ["N", 0.502, 0.3386, 0.0136], ["N", 0.6655, 0.67, 0.0124], ["N", 0.8399, 0.0026, 0.0131], ["N", 0.6662, 0.1649, 0.0138], ["N", 0.8323, 0.4991, 0.0136], ["N", 0.9947, 0.8244, 0.0119], ["N", 0.9989, 0.3356, 0.014], ["Ga", 0.1673, 0.6674, 0.0532], ["Ga", 0.3332, 0.0005, 0.0529], ["Ga", 0.167, 0.1666, 0.0537], ["Ga", 0.3327, 0.5006, 0.0536], ["Ga", 0.5008, 0.8333, 0.0526], ["Ga", 0.5003, 0.3342, 0.0534], ["Ga", 0.667, 0.6676, 0.0528], ["Ga", 0.8342, 0.0001, 0.0532], ["Ga", 0.6665, 0.1664, 0.0536], ["Ga", 0.8332, 0.5004, 0.0534], ["Ga", 0.9987, 0.8311, 0.0528], ["Ga", 0.9999, 0.3339, 0.0538], ["N", 0.0, 0.5, 0.0666], ["N", 0.1667, 0.8333, 0.0666], ["N", 0.0, 0.0, 0.0666], ["N", 0.1667, 0.3333, 0.0666], ["N", 0.3333, 0.6667, 0.0666], ["N", 0.3333, 0.1667, 0.0666], ["N", 0.5, 0.5, 0.0666], ["N", 0.6667, 0.8333, 0.0666], ["N", 0.5, 0.0, 0.0666], ["N", 0.6667, 0.3333, 0.0666], ["N", 0.8333, 0.6667, 0.0666], ["N", 0.8333, 0.1667, 0.0666], ["Ga", 0.0, 0.5, 0.1068], ["Ga", 0.1667, 0.8333, 0.1068], ["Ga", 0.0, 0.0, 0.1068], ["Ga", 0.1667, 0.3333, 0.1068], ["Ga", 0.3333, 0.6667, 0.1068], ["Ga", 0.3333, 0.1667, 0.1068], ["Ga", 0.5, 0.5, 0.1068], ["Ga", 0.6667, 0.8333, 0.1068], ["Ga", 0.5, 0.0, 0.1068], ["Ga", 0.6667, 0.3333, 0.1068], ["Ga", 0.8333, 0.6667, 0.1068], ["Ga", 0.8333, 0.1667, 0.1068], ["N", 0.1667, 0.6667, 0.12], ["N", 0.3333, 1.0, 0.12], ["N", 0.1667, 0.1667, 0.12], ["N", 0.3333, 0.5, 0.12], ["N", 0.5, 0.8333, 0.12], ["N", 0.5, 0.3333, 0.12], ["N", 0.6667, 0.6667, 0.12], ["N", 0.8333, 1.0, 0.12], ["N", 0.6667, 0.1667, 0.12], ["N", 0.8333, 0.5, 0.12], ["N", 0.0, 0.8333, 0.12], ["N", 1.0, 0.3333, 0.12], ["Ga", 0.1667, 0.6667, 0.1602], ["Ga", 0.3333, 1.0, 0.1602], ["Ga", 0.1667, 0.1667, 0.1602], ["Ga", 0.3333, 0.5, 0.1602], ["Ga", 0.5, 0.8333, 0.1602], ["Ga", 0.5, 0.3333, 0.1602], ["Ga", 0.6667, 0.6667, 0.1602], ["Ga", 0.8333, 1.0, 0.1602], ["Ga", 0.6667, 0.1667, 0.1602], ["Ga", 0.8333, 0.5, 0.1602], ["Ga", 0.0, 0.8333, 0.1602], ["Ga", 1.0, 0.3333, 0.1602], ["N", 0.0, 0.5, 0.1733], ["N", 0.1667, 0.8333, 0.1733], ["N", 0.0, 0.0, 0.1733], ["N", 0.1667, 0.3333, 0.1733], ["N", 0.3333, 0.6667, 0.1733], ["N", 0.3333, 0.1667, 0.1733], ["N", 0.5, 0.5, 0.1733], ["N", 0.6667, 0.8333, 0.1733], ["N", 0.5, 0.0, 0.1733], ["N", 0.6667, 0.3333, 0.1733], ["N", 0.8333, 0.6667, 0.1733], ["N", 0.8333, 0.1667, 0.1733], ["Ga", 0.0, 0.5, 0.2136], ["Ga", 0.1667, 0.8333, 0.2136], ["Ga", 0.0, 0.0, 0.2136], ["Ga", 0.1667, 0.3333, 0.2136], ["Ga", 0.3333, 0.6667, 0.2136], ["Ga", 0.3333, 0.1667, 0.2136], ["Ga", 0.5, 0.5, 0.2136], ["Ga", 0.6667, 0.8333, 0.2136], ["Ga", 0.5, 0.0, 0.2136], ["Ga", 0.6667, 0.3333, 0.2136], ["Ga", 0.8333, 0.6667, 0.2136], ["Ga", 0.8333, 0.1667, 0.2136], ["N", 0.1667, 0.6667, 0.2267], ["N", 0.3333, 1.0, 0.2267], ["N", 0.1667, 0.1667, 0.2267], ["N", 0.3333, 0.5, 0.2267], ["N", 0.5, 0.8333, 0.2267], ["N", 0.5, 0.3333, 0.2267], ["N", 0.6667, 0.6667, 0.2267], ["N", 0.8333, 1.0, 0.2267], ["N", 0.6667, 0.1667, 0.2267], ["N", 0.8333, 0.5, 0.2267], ["N", 0.0, 0.8333, 0.2267], ["N", 1.0, 0.3333, 0.2267], ["H", 0.3333, 1.0, 0.2477], ["H", 0.1667, 0.1667, 0.2477], ["H", 0.3333, 0.5, 0.2477], ["H", 0.5, 0.8333, 0.2477], ["H", 0.6667, 0.6667, 0.2477], ["H", 0.6667, 0.1667, 0.2477], ["H", 0.8333, 0.5, 0.2477], ["H", 0.0, 0.8333, 0.2477], ["H", 1.0, 0.3333, 0.2477], ["Ge", 0.044, 0.9625, 0.7364], ["O", 0.4625, 0.1025, 0.7651], ["O", 0.9161, 0.0682, 0.8274], ["O", 0.5536, 0.1366, 0.676], ["Ge", 0.9445, 0.3434, 0.6364], ["O", 0.4965, 0.8386, 0.7646], ["O", 0.1905, 0.0886, 0.7563], ["O", 0.379, 0.857, 0.9151], ["O", 0.254, 0.316, 0.9187], ["O", 0.9224, 0.8615, 0.7623], ["O", 0.5414, 0.6202, 0.7595], ["Ba", 0.937, 0.6139, 0.6988], ["O", 0.981, 0.6862, 0.8635], ["O", 0.7142, 0.7504, 0.7122], ["Ge", 0.5249, 0.016, 0.9279], ["O", 0.1308, 0.6417, 0.9157], ["Ba", 0.1277, 0.1314, 0.6567], ["O", 0.2119, 0.8617, 0.611], ["Ge", 0.3364, 0.5094, 0.6261], ["O", 0.4942, 0.9981, 0.9624], ["O", 0.8317, 0.8438, 0.6619], ["O", 0.7437, 0.0488, 0.6558], ["O", 0.5238, 0.1492, 0.9089], ["Ba", 0.2243, 0.7296, 0.862], ["O", 0.9694, 0.8003, 0.9176], ["Ge", 0.3917, 0.3525, 0.9454], ["O", 0.4791, 0.195, 0.8209], ["O", 0.0172, 0.3355, 0.7205], ["O", 0.1726, 0.5844, 0.6961], ["O", 0.824, 0.3345, 0.663], ["Ge", 0.6109, 0.9206, 0.6348], ["O", 0.0539, 0.3273, 0.6624], ["Ge", 0.9055, 0.1523, 0.7272], ["O", 0.4688, 0.3296, 0.7681], ["Ge", 0.0984, 0.928, 0.9377], ["Ge", 0.369, 0.178, 0.748], ["O", 0.022, 0.7693, 0.6537], ["O", 0.5981, 0.5771, 0.6674], ["O", 0.1966, 0.1055, 0.8264], ["Ge", 0.3535, 0.7269, 0.6875], ["O", 0.164, 0.3239, 0.9644], ["O", 0.8121, 0.6569, 0.6136], ["O", 0.275, 0.887, 0.817], ["Ge", 0.985, 0.4885, 0.9294], ["O", 0.4308, 0.6643, 0.7121], ["O", 0.7294, 0.3525, 0.7939], ["Ge", 0.8696, 0.6823, 0.7734], ["O", 0.6714, 0.0026, 0.9182], ["O", 0.7164, 0.8685, 0.9606], ["O", 0.3512, 0.202, 0.9626], ["Ge", 0.4805, 0.3214, 0.6274], ["O", 0.8788, 0.2003, 0.6146], ["Ba", 0.9952, 0.4017, 0.7766], ["O", 0.0484, 0.997, 0.9638], ["O", 0.2576, 0.3497, 0.6994], ["Ge", 0.7993, 0.0295, 0.9433], ["O", 0.0083, 0.4962, 0.6174], ["Ge", 0.5556, 0.2522, 0.7877], ["Ge", 0.2544, 0.75, 0.9405], ["Ge", 0.4195, 0.6749, 0.7502], ["O", 0.826, 0.4658, 0.9172], ["O", 0.8517, 0.1762, 0.9636], ["O", 0.4584, 0.5079, 0.9639], ["O", 0.669, 0.3165, 0.9638], ["Ge", 0.6256, 0.5928, 0.7324], ["O", 0.7749, 0.6733, 0.802], ["Ge", 0.7218, 0.1638, 0.6766], ["O", 0.1762, 0.8388, 0.9585], ["O", 0.6788, 0.8398, 0.6147], ["O", 0.6342, 0.3356, 0.6159], ["O", 0.9992, 0.6398, 0.7736], ["Ge", 0.0535, 0.09, 0.8461], ["O", 0.7716, 0.6132, 0.9611], ["Ge", 0.1415, 0.4124, 0.6935], ["O", 0.3326, 0.1786, 0.6137], ["Ge", 0.4321, 0.4462, 0.6829], ["O", 0.9851, 0.056, 0.7151], ["O", 0.5204, 0.985, 0.617], ["O", 0.4163, 0.3088, 0.6611], ["O", 0.2727, 0.9952, 0.6648], ["O", 0.0184, 0.3606, 0.9162], ["Ba", 0.7403, 0.9106, 0.7905], ["O", 0.1891, 0.3564, 0.6145], ["Ba", 0.7224, 0.5135, 0.8418], ["O", 0.7495, 0.7093, 0.8792], ["Ba", 0.5785, 0.687, 0.916], ["O", 0.9563, 0.0892, 0.9239], ["O", 0.4757, 0.4764, 0.6139], ["Ge", 0.3928, 0.0318, 0.6916], ["O", 0.3778, 0.5314, 0.8787], ["Ge", 0.9298, 0.7904, 0.8812], ["O", 0.087, 0.8558, 0.7187], ["O", 0.0292, 0.9679, 0.872], ["Ba", 0.2575, 0.8335, 0.7646], ["Ge", 0.3159, 0.0472, 0.8298], ["O", 0.3971, 0.2748, 0.8775], ["O", 0.549, 0.4189, 0.9244], ["Ge", 0.2923, 0.3548, 0.8806], ["Ge", 0.0769, 0.2621, 0.934], ["O", 0.5187, 0.4419, 0.7138], ["O", 0.9974, 0.9623, 0.6157], ["O", 0.3366, 0.0069, 0.8652], ["O", 0.2355, 0.0454, 0.917], ["O", 0.5437, 0.8051, 0.6668], ["Ge", 0.6672, 0.7493, 0.6776], ["O", 0.132, 0.2558, 0.8647], ["O", 0.769, 0.5799, 0.7439], ["O", 0.0116, 0.5242, 0.9638], ["O", 0.3422, 0.5249, 0.6619], ["O", 0.3744, 0.8785, 0.7064], ["Ge", 0.903, 0.8023, 0.6332], ["Ge", 0.3684, 0.119, 0.8928], ["O", 0.2479, 0.5782, 0.7608], ["O", 0.878, 0.1386, 0.7616], ["O", 0.3681, 0.1443, 0.713], ["O", 0.7546, 0.1247, 0.7096], ["Ge", 0.2023, 0.8387, 0.6451], ["Ge", 0.7061, 0.4562, 0.9428], ["O", 0.2917, 0.7556, 0.6557], ["O", 0.3703, 0.6637, 0.6115], ["O", 0.3292, 0.6801, 0.9611]]}, "definitions": "The barrier for holes is the channel's valence edge less the insulator's, and that for electrons is the insulator's conduction edge less the channel's. By our own rule, the glass's valence edge passes over one filled level for every 20 anions, which in oxides usually puts it 0.2 to 0.7 eV under the highest, and with nitrogen can put it further. Its conduction edge passes over up to as many empty levels that are spread over fewer than ten atoms.", "run_times": ["r²SCAN and HSE06 on the channel's crystal (4 atoms): 11 s on 16 vCPUs (Intel Xeon).", "melt, quench and vibrations of the glass with PET-MAD, 6 runs (112 atoms): 1,061 to 2,265 s each on 4 vCPUs (AMD EPYC, Intel Xeon).", "r²SCAN relaxation of the glass in the DFT code, 6 runs (112 atoms): 229 to 1,703 s each on 16 vCPUs (Intel Xeon).", "levels of the glass in the DFT code, once with HSE06 and twice with dielectric-dependent PBE0, 6 runs (112 atoms): 592 to 1,079 s each on 16 vCPUs (Intel Xeon).", "melt and quench of the insulator on the channel with PET-MAD, 10 runs (289 atoms): 813 to 1,792 s each on 16 vCPUs (AMD EPYC, Intel Xeon).", "r²SCAN relaxation of the stack in the DFT code, 10 runs (379 atoms): 456 to 1,455 s each on 16 vCPUs (Intel Xeon)."]}